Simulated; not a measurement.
{"fragment": "cyclo[C(CH(CH3)2)CH2CH2C(CH3)CHCH]", "formula": "C10H16", "face": "Ru(10-11)", "about": "Part of a network of reactions for the thermal atomic layer deposition of Ru on itself. The slab was cut from the crystal at rev-vdW-DF2's lattice (a = 2.711, c = 4.276 Å), and is 6.5 Å thick, with its lowest 50% of atoms held. In rev-vdW-DF2 its surface energy is 10% above that of the lowest face that was tried, (0001). In rev-vdW-DF2's tests of this slab with Cl, CO and an adatom, a finer k-mesh than the energies' moved an energy of adsorption by up to 0.02 eV (1.0%), a wider cell (where the site was the same) by 0.008 eV (0.4%), and more held layers by 0.09 eV (4.8%), where the percentages are of those energies' mean size.", "method": "Plane-wave PAW DFT. rev-vdW-DF2 made the structures and vibrations, from starts that learned potentials proposed, and r²SCAN+rVV10, optB88-vdW and RPBE are single points on those structures. optB88-vdW is close kin to rev-vdW-DF2, so their agreement shows little, and RPBE has no dispersion, so it binds large fragments too weakly. A star marks what is adsorbed. Each fragment is alone in its cell on a clean face, where a film that grows is crowded and rough. Energies are electronic, with no zero-point energy unless they say so. The slab is Ru96, with its lowest 48 atoms held, in a cell of 1.59 nm² by 25 Å, with a dipole correction. Its k-mesh is 2×2 shifted for structures and 2×2 shifted for energies, which are extrapolated from a Gaussian smearing of 0.2 eV. Each energy had a search for lower electronic states. rev-vdW-DF2's also tested for a magnet, and the other methods have spin only where it found one. Free molecules and solids were relaxed in rev-vdW-DF2 too, in cells and meshes of their own, and each method has one cutoff for them and the slab. Atoms count as bonded within 1.22 times the sum of their covalent radii plus 0.1 Å, and hollows of different stacking aren't told apart. Wavenumbers are with the slab held still, so by the reduced mass the stretch of a bond to one of its atoms is too low, by up to about half where that atom is much the lighter.", "search": "The learned potential PET-MAD relaxed 112 starts, which were made by docking it at random sites. It then tried 96 changes to the lowest. Another learned potential relaxed 144 more starts. DFT relaxed 4 of the proposed structures.", "known_errors": ["Against 9 binding energies of H, O and small molecules on Ru, Rh and Ir, derived from measurements, the mean absolute error was 0.33 eV (29% of the mean size) in rev-vdW-DF2, 0.49 (43%) in r²SCAN+rVV10, 0.33 (29%) in optB88-vdW and 0.29 (25%) in RPBE. In rev-vdW-DF2, all of them were too strong. RPBE's error is mostly that of NH₃ and two alkanes, which it binds too weakly or not at all. In rev-vdW-DF2, 7 differences between them of over 0.2 eV (0.61 on average) were 25% off, and 100% had the right sign. So rev-vdW-DF2 missed our pass mark (0.2 eV and 25%, with differences under 50% off and 85% right in sign). Trends between faces are barely tested. No measured case had a halogen, a precursor or a large ligand, or was on Mo or a compound.", "A random 75 early fragments were searched again, about three times as hard and from another seed. In rev-vdW-DF2 that found a state over 0.1 eV lower (3% of a mean formation energy) in 6 of them, by at most 0.8 eV. The larger ones among them had had about 50 to 65 starts on PET-MAD, where later ones have 112."], "first_starts_that_became_something_else_on_PET-MAD": {"cyclo[C(CH(CH3)2)CCHC(CH3)CH2CH2]* + H*": 6, "cyclo[C(CH(CH3)2)CH2CH2C(CH3)CCH]* + H*": 4, "cyclo[C(CH)(CH(CH3)2)CH2CH2C(CH3)CH]*": 1, "CH3CH(CH3)C(CH)CH2CH2C(CH)CH3*": 1, "others": 1}, "adsorption_energy_eV": {"reaction": "cyclo[C(CH(CH3)2)CH2CH2C(CH3)CHCH](g) → cyclo[C(CH(CH3)2)CH2CH2C(CH3)CHCH]*", "rev-vdW-DF2": -2.93, "r²SCAN+rVV10": -3.41, "optB88-vdW": -2.78, "RPBE": -0.48, "range": "2.93 eV, 122% of their mean size (0.63 eV without RPBE)", "signs": "agree"}, "formation_energy_eV": {"reaction": "10 CH4(g) → cyclo[C(CH(CH3)2)CH2CH2C(CH3)CHCH]* + 12 H2(g)", "rev-vdW-DF2": 5.74, "r²SCAN+rVV10": 6.42, "optB88-vdW": 5.85, "RPBE": 9.69, "range": "3.95 eV, 57% of their mean size (0.68 eV without RPBE)", "signs": "agree"}, "desorption": {"about": "Whole, by detailed balance with an ideal gas, assuming that every collision sticks with no barrier, on 15 sites a nm². It may react sooner. The adsorbate's atoms vibrate harmonically on a rigid slab, with imaginary modes and those under 50 cm⁻¹ raised to that, which understates the entropy of what is loosely bound.", "°C": [200, 300, 400], "rev-vdW-DF2_zero_point_change_on_adsorbing_eV": -0.15, "free_energy_of_adsorption_at_10_Pa_eV": {"rev-vdW-DF2": [-1.58, -1.27, -0.96], "r²SCAN+rVV10": [-2.06, -1.75, -1.44], "optB88-vdW": [-1.42, -1.12, -0.81]}, "log10_rate_constant_per_s": {"rev-vdW-DF2": [-13.0, -7.4, -3.5], "r²SCAN+rVV10": [-18.1, -11.6, -7.0], "optB88-vdW": [-11.3, -6.0, -2.3], "range": [6.8, 5.6, 4.7]}, "unbound_at_this_structure_or_too_weakly_bound_for_a_rate_in": ["RPBE"]}, "in_rev-vdW-DF2": {"bonded": "C to 1 Ru (×5); H to 1 Ru", "bonds_to_the_slab_Å": {"C5–Ru(s)": [2.2], "C6–Ru(s)": [2.17], "C8–Ru(s)": [2.26], "C10–Ru(s)": [2.18], "C24–Ru(s)": [2.35], "H26–Ru(s)": [1.8]}, "own_bonds_Å": {"C1–C5": 1.51, "C5–C6": 1.47, "C6–C8": 1.46, "C8–C10": 1.44, "C10–C11": 1.53, "C11–C13": 1.54, "C11–C17": 1.52, "C10–C21": 1.52, "C5–C24": 1.48, "C21–C24": 1.53, "C24–H26": 1.26}, "bader_charge_e": -0.32, "bader_charges_e": {"C1": 0.01, "C5": -0.09, "C6": -0.12, "C8": -0.15, "C10": -0.1, "C11": 0.07, "C13": 0.03, "C17": 0.01, "C21": 0.06, "C24": -0.06}, "work_function_eV": {"clean": 5.2, "with_it": 4.27}, "d_band_centre_of_the_bonded_atoms_when_clean_eV": -1.37, "largest_move_of_a_slab_atom_Å": 0.17, "wavenumbers_cm-1": "53 80 90 103 125 164 190 198 226 247 262 267 312 318 353 378 402 428 482 494 539 569 647 691 713 768 839 852 895 907 913 935 951 973 990 1027 1038 1069 1078 1092 1120 1145 1184 1209 1230 1243 1252 1271 1323 1341 1348 1355 1361 1371 1393 1405 1418 1419 1428 1442 1445 1445 1605 2521 2841 2855 2867 2888 2902 2937 2948 2958 2963 2976 2988 3000 3006 3017", "poses_and_their_eV_above_it_on_the_structures_mesh": [["C to 1 Ru (×5); H to 1 Ru", 0.0], ["C to 1 Ru (×3); C to 2 Ru", 0.07], ["C to 1 Ru (×2); C to 2 Ru (×2); H to 1 Ru", 0.11]], "structure_Å": "C1 0.00 0.00 2.73; H2 -0.06 0.35 3.78; H3 -0.89 0.39 2.21; H4 -0.07 -1.10 2.74; C5 1.28 0.49 2.10; C6 1.36 1.94 1.88; H7 0.52 2.53 2.26; C8 2.67 2.60 1.91; H9 2.65 3.69 2.04; C10 3.88 1.90 2.26; C11 5.01 2.77 2.84; H12 5.21 3.61 2.09; C13 4.58 3.50 4.12; H14 3.69 4.13 3.96; H15 4.33 2.77 4.91; H16 5.39 4.14 4.49; C17 6.32 2.03 3.07; H18 6.62 1.45 2.18; H19 6.24 1.34 3.92; H20 7.13 2.74 3.29; C21 3.73 0.54 2.92; H22 4.64 -0.05 2.78; H23 3.60 0.68 4.01; C24 2.52 -0.25 2.43; H25 2.31 -1.12 3.07; H26 3.01 -0.91 1.46; Ru(s) 1.91 -0.32 0.16; Ru(s) 1.08 2.19 -0.26; Ru(s) 3.75 1.84 0.08"}, "doubts": ["Some of these results are doubtful; see the notes after them."], "notes_on_the_results": {"doubts": ["In DFT 1 of its 4 starts didn't stay whole, and the lowest of those became cyclo[C(CH(CH3)2)CHCH2C(CH3)CHCH]* + H*, so this minimum may be a high and short-lived one, whose energy is no guide to how strongly the face binds it."]}, "run_times": ["a search for a fragment's poses with the learned potential PET-MAD (122 atoms): 840 s on 16 vCPUs (AMD EPYC).", "relaxations with a learned potential, and not DFT (122 atoms): 33 s on one shared H100.", "rev-vdW-DF2 relaxation of a slab, 5 runs (96 to 122 atoms): 107 to 1,061 s each on 16 vCPUs (AMD EPYC, Intel Xeon).", "rev-vdW-DF2 single point on a slab, with a search for lower electronic states, 4 runs (96 to 122 atoms): 45 to 680 s each on 16 vCPUs (AMD EPYC, Intel Xeon).", "r²SCAN+rVV10 single point on a slab, with a search for lower electronic states, 2 runs (96 to 122 atoms): 295 to 422 s each on 16 vCPUs (AMD EPYC, Intel Xeon).", "optB88-vdW single point on a slab, with a search for lower electronic states, 2 runs (96 to 122 atoms): 58 to 74 s each on 16 vCPUs (AMD EPYC).", "RPBE single point on a slab, with a search for lower electronic states, 2 runs (96 to 122 atoms): 39 to 178 s each on 16 vCPUs (AMD EPYC, Intel Xeon).", "rev-vdW-DF2 force constants of an adsorbate by finite differences in the DFT code, 5 runs (122 atoms): 1,181 to 2,946 s each on 16 vCPUs (AMD EPYC, Intel Xeon)."]}